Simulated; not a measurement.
{"title": "HF breaking its H–F bond, on bare Re(0001)", "sort": "an etchant's dissociation", "process": "chemical etching, by neutral molecules or atoms in a vacuum, with no ions, light or solvent", "equation": "the surface + HF(g) → F (on 3 Re) + H (on 3 Re)", "notation": "A star marks an atom that is bound to the rest of the solid, a dot a dangling bond, and (g) one molecule or atom in the gas.", "surface": "bare Re(0001).", "molecules": ["HF, hydrogen fluoride"], "series": [{"series": "A molecule breaks one of its bonds on a bare surface (the surface: bare Re(0001))", "what_changes": "the etchant", "here": "HF"}, {"series": "A molecule breaks one of its bonds on a bare surface (the etchant: HF)", "what_changes": "the surface and its site", "here": "bare Re(0001)"}], "method": {"slab": "The slab was cut from the bulk crystal, with 4 atomic layers. The lowest 2 are held at the bulk's places. For this record DFT relaxed all but the 32 held atoms of the slab's 64 (Re₆₄), in a periodic cell of 11.01 by 11.01 Å at 120° (1.05 nm²) that is 22.5 Å high.", "dft": "Plane-wave PAW DFT, with a cutoff of 570 eV (around which the plane waves fade out), a 3×3 mesh of k-points centred on Γ, Gaussian smearing of 0.2 eV and a dipole correction. Each gas is one molecule in a box, at the same cutoff. Structures were converged on r²SCAN+rVV10's own forces, to 0.03 eV/Å unless a doubt says otherwise, by our optimiser, in which a learned potential only chooses the next point. Each energy is then a single point with a search for lower electronic states, magnetic ones included. The values in rev-vdW-DF2 and RPBE are such single points on r²SCAN+rVV10's structures, and not those methods' own minima or saddles. RPBE has no dispersion term, so can put a state that dispersion binds, as it does a large adsorbed molecule, far too high.", "search": "Paths were searched with the potential PET-MAD (PET-MAD-S 1.6, learned from r²SCAN without spin), with D3(BJ) added. From 1 choice of reacting atoms it relaxed 96 poses with the bonds half made, tried to climb from 2 of them to saddles, and drove the bonds from 10 other starts, and found 12 paths, repeats included. 4 of the lowest paths were then tried in DFT. The record gives one that runs downhill from the gas if there is one, and otherwise the lowest, preferring those without side reactions. Each saddle has a negative curvature in DFT, and was followed down on both sides. A lower path, or another reaction altogether, may exist. Any barrier between the gas and the path's start wasn't searched for in DFT. Beside those counts, a second search from 22 new starts, with another learned potential, offered DFT two further paths. The path that is given came from it. The lowest product was sought from poses of the whole gas, and then by 406 relaxations in another learned potential, with the fragments set down at random sites or as in like cases' products. DFT relaxed 4 of the forms that those searches gave. The times that are listed leave out those searches' runs on the potentials.", "zero_point_terms": "They are harmonic, from the vibrations of 4 atoms at and around the reacting bonds, with all the others held.", "warnings": "The optimiser's points go through the program's interface for dynamics, which can warn of a trajectory's energy whenever the search jumps to an unrelated structure. A real change of electronic state at a given structure shows against its single point, and is then listed as a doubt."}, "known_errors": ["This sort of step hasn't been checked against measurements. Where 17 saddles from the same search were set against experiments, mostly for small molecules on silicon and metals, r²SCAN+rVV10's energy from the gas was off by 0.38 eV on average (70% of their mean size), and too low in 16. In a related check of 14 measured bonds of H, O, Cl and I atoms to metals, r²SCAN+rVV10 overbound by a mean 12% (28% in the four with a halogen), where RPBE erred by 5%.", "In a random 44 steps with a whole barrier, a harder search from another seed moved that by a mean 0.04 eV (3%), and lowered no highest saddle by over 0.05 eV, but in two it found only a barrier 0.3 or 0.5 eV (5 or 48%) higher. Of eight with a partial or stray path, it lowered one by 1.05 eV (75% of those barriers' mean). Of 11 with no barrier, it gave a saddle in one. ", "Energies are electronic ones, extrapolated to no smearing, with no zero-point, thermal or entropy terms and no spin–orbit coupling. They hold for this slab and coverage, and the slab's size wasn't varied for this case."], "reacting_bonds": {"mechanism_searched": "One H–F bond parts. The halves were drawn towards open atoms of the surface, but are free to end anywhere, or to part further.", "site_and_mechanism": "with F drawn to Re and H to Re", "bonds_to_break": ["F65–H66"], "pairs_that_the_search_drew_together": ["Re49–F65", "Re50–H66"]}, "outcome": "One saddle was found on the path. The lowest product found is another form of F (on 3 Re) + H (on 3 Re).", "values": [{"quantity": "barrier", "definition": "The energy of the saddle less that of the path's start.", "eV": {"r²SCAN+rVV10": 0.25, "rev-vdW-DF2": 0.24, "RPBE": 0.33}, "agreement": "The slab's 2 methods with dispersion span 0.01 eV, or 4% of r²SCAN+rVV10's value.", "zero_point_term_to_add_eV": {"r²SCAN+rVV10": -0.13}}, {"quantity": "saddle's energy from the gas", "definition": "The energy of the saddle less that of the reactants apart. It's negative where the saddle lies below the gas's level.", "eV": {"r²SCAN+rVV10": -0.08, "rev-vdW-DF2": 0.02, "RPBE": 0.38}, "agreement": "The slab's 2 methods with dispersion lie on both sides of zero, and span 0.10 eV. RPBE, without dispersion, has the opposite sign to r²SCAN+rVV10.", "zero_point_term_to_add_eV": {"r²SCAN+rVV10": -0.1}}, {"quantity": "reverse barrier", "definition": "The energy of the saddle less that of the path's end.", "eV": {"r²SCAN+rVV10": 1.51, "rev-vdW-DF2": 1.23, "RPBE": 1.07}, "agreement": "The slab's 2 methods with dispersion span 0.28 eV, or 19% of r²SCAN+rVV10's value.", "zero_point_term_to_add_eV": {"r²SCAN+rVV10": -0.09}}, {"quantity": "largest rise", "definition": "Each method's own largest rise from one state to a later one, between the reactants and the products, among the states that it calculated. In r²SCAN+rVV10 it's from the path's start to the saddle.", "eV": {"r²SCAN+rVV10": 0.25, "rev-vdW-DF2": 0.24, "RPBE": 0.38}, "agreement": "The slab's 2 methods with dispersion span 0.01 eV, or 4% of r²SCAN+rVV10's value.", "zero_point_term_to_add_eV": {"r²SCAN+rVV10": -0.13}}, {"quantity": "adsorption energy", "definition": "The energy of the path's start less that of the reactants apart. It's negative where the gas binds, before it reacts. Only places near the reacting sites were searched.", "eV": {"r²SCAN+rVV10": -0.33, "rev-vdW-DF2": -0.22, "RPBE": 0.05}, "agreement": "The slab's 2 methods with dispersion agree on the sign, and span 0.11 eV, or 33% of r²SCAN+rVV10's value. RPBE, without dispersion, has the opposite sign to r²SCAN+rVV10.", "zero_point_term_to_add_eV": {"r²SCAN+rVV10": 0.03}}, {"quantity": "reaction energy", "definition": "The energy of the path's end less that of the reactants apart. It's negative where the step releases energy. The product is the minimum in which this path ends, and may not be the lowest.", "eV": {"r²SCAN+rVV10": -1.59, "rev-vdW-DF2": -1.2, "RPBE": -0.68}, "agreement": "The slab's 2 methods with dispersion agree on the sign, and span 0.39 eV, or 25% of r²SCAN+rVV10's value. RPBE, without dispersion, has the same sign as r²SCAN+rVV10.", "zero_point_term_to_add_eV": {"r²SCAN+rVV10": -0.01}}, {"quantity": "reaction energy to the lowest product found", "definition": "The energy of the same bond's splitting, to the lowest product of a separate search over sites and conformers, which a learned potential proposed and DFT relaxed. No path to that product was calculated. This case's series take this value. In it F65 is bonded to Re53, Re49 and Re54; H66 is bonded to Re50, Re51 and Re62.", "eV": {"r²SCAN+rVV10": -1.65, "rev-vdW-DF2": -1.26, "RPBE": -0.74}, "agreement": "The slab's 2 methods with dispersion agree on the sign, and span 0.39 eV, or 24% of r²SCAN+rVV10's value. RPBE, without dispersion, has the same sign as r²SCAN+rVV10."}], "rate_constants": {"about": "log₁₀ of rates in s⁻¹ over one saddle at one site, by harmonic transition-state theory. Each takes its method's energies, and r²SCAN+rVV10's quantum vibrations of the atoms that the zero-point terms cover, with those under 50 cm⁻¹ raised to that. The spread is that of the methods with dispersion. It isn't the whole error, since tunnelling, other paths, anharmonic motion and the other atoms' entropy are left out. None is given where a barrier is too low for the theory, or from a molecule that the method binds by under 3kT. They haven't been checked against measurements, and aren't rates of growth or etching.", "tables": [{"of": "From the gas over the saddle. It's for a free site and an ideal gas at 1 Torr, and holds while adsorbed molecules mostly desorb again. None is given where they would mostly fill the site.", "rates": [{"celsius": 25, "log10_per_second": {"r²SCAN+rVV10": null, "rev-vdW-DF2": 4.5, "RPBE": -1.6}}, {"celsius": 250, "log10_per_second": {"r²SCAN+rVV10": 4.9, "rev-vdW-DF2": 3.9, "RPBE": 0.4}, "spread_in_decades": 1.0}, {"celsius": 600, "log10_per_second": {"r²SCAN+rVV10": 4.3, "rev-vdW-DF2": 3.7, "RPBE": 1.6}, "spread_in_decades": 0.6}]}, {"of": "From the path's start over the saddle. The molecule can desorb instead, so this doesn't rank gases by how readily they react.", "rates": [{"celsius": 25, "log10_per_second": {"r²SCAN+rVV10": 10.0, "rev-vdW-DF2": 10.1, "RPBE": null}, "spread_in_decades": 0.1}, {"celsius": 250, "log10_per_second": {"r²SCAN+rVV10": 10.9, "rev-vdW-DF2": 10.9, "RPBE": null}, "spread_in_decades": 0.0}, {"celsius": 600, "log10_per_second": {"r²SCAN+rVV10": 11.3, "rev-vdW-DF2": null, "RPBE": null}}]}, {"of": "Backwards from the path's end over the saddle.", "rates": [{"celsius": 25, "log10_per_second": {"r²SCAN+rVV10": -10.9, "rev-vdW-DF2": -6.2, "RPBE": -3.5}, "spread_in_decades": 4.7}, {"celsius": 250, "log10_per_second": {"r²SCAN+rVV10": -0.3, "rev-vdW-DF2": 2.4, "RPBE": 3.9}, "spread_in_decades": 2.7}, {"celsius": 600, "log10_per_second": {"r²SCAN+rVV10": 5.4, "rev-vdW-DF2": 7.0, "RPBE": 7.9}, "spread_in_decades": 1.6}]}]}, "states": {"about": "All of these are r²SCAN+rVV10's, unless a key names another method. An atom's number is its place in the cell, and a bonded neighbour is any atom within about 1.3 times the sum of the covalent radii, which at a saddle can be a mere contact. Energies count from the surface before the step, with any arriving gas far away. An imaginary wavenumber is from DFT's curvature along a direction that the optimiser's model gave, so its size is a lower limit. Stiff vibrations are the harmonic ones above 1300 cm⁻¹, of the atoms around the reacting bonds alone. Where a molecule has no bound empty level, its LUMO is a state of its box. A d band's centre is taken from 10 eV below the Fermi level to 5 eV above. The dipole is the whole cell's, and is positive where its positive end is on top.", "in_order": [{"state": "the surface before the step", "is": "a minimum", "bonded_neighbours_Å": {"Re49": "9 Re at 2.62 to 2.75", "Re50": "9 Re at 2.63 to 2.75"}, "bader_charges_e": {"Re49": -0.08, "Re50": -0.08}, "work_function_eV": 5.12, "d_band_centres_from_the_fermi_level_eV": {"Re49": -0.62, "Re50": -0.62}, "dipole_e_Å": 0.11}, {"state": "the arriving gas", "is": "a molecule of HF", "lengths_Å": {"F65–H66": 0.92}, "stiff_vibrations_per_cm": [4095], "bonded_neighbours_Å": {"F65": "H66 0.92", "H66": "F65 0.92"}, "bader_charges_e": {"F65": -0.72, "H66": 0.72}, "homo_lumo_gap_eV": {"r²SCAN+rVV10": 9.73}}, {"state": "the path's start", "is": "a minimum", "energy_eV": -0.33, "lengths_Å": {"F65–H66": 0.94, "Re49–F65": 2.52, "Re50–H66": 2.98}, "stiff_vibrations_per_cm": [3579], "bonded_neighbours_Å": {"Re49": "9 Re at 2.64 to 2.77", "Re50": "9 Re at 2.61 to 2.77", "F65": "H66 0.94", "H66": "F65 0.94"}, "bader_charges_e": {"Re49": 0.04, "Re50": -0.12, "F65": -0.76, "H66": 0.69, "sum over the atoms from the gas": -0.06}, "work_function_eV": 5.09, "dipole_e_Å": 0.13}, {"state": "the saddle", "is": "a saddle", "energy_eV": -0.08, "lengths_Å": {"F65–H66": 1.23, "Re49–F65": 2.21, "Re50–H66": 2.21}, "imaginary_wavenumber_per_cm": 1118, "bonded_neighbours_Å": {"Re49": "H66 2.03, F65 2.21, 9 Re at 2.64 to 2.81", "Re50": "9 Re at 2.61 to 2.81", "F65": "H66 1.23, Re49 2.21", "H66": "F65 1.23, Re49 2.03"}, "bader_charges_e": {"Re49": 0.21, "Re50": -0.03, "F65": -0.68, "H66": 0.18, "sum over the atoms from the gas": -0.5}, "work_function_eV": 5.36, "dipole_e_Å": -0.03}, {"state": "the path's end", "is": "a minimum", "energy_eV": -1.59, "lengths_Å": {"F65–H66": 2.86, "Re49–F65": 2.22, "Re50–H66": 1.94}, "bonded_neighbours_Å": {"Re49": "H66 1.93, F65 2.22, 9 Re at 2.62 to 2.87", "Re50": "H66 1.94, 9 Re at 2.61 to 2.85", "F65": "Re53 2.20, Re54 2.22, Re49 2.22", "H66": "Re61 1.92, Re49 1.93, Re50 1.94"}, "bader_charges_e": {"Re49": 0.22, "Re50": 0.03, "F65": -0.7, "H66": -0.38, "sum over the atoms from the gas": -1.08}, "work_function_eV": 5.08, "dipole_e_Å": 0.14, "other_bonds_since_the_reactants": "Re49–H66, Re53–F65, Re54–F65 and Re61–H66 formed"}]}, "structures": {"about": "Positions in Å of the reacting groups and the atoms that hold them, with the vacuum along +z. The minima and saddles are r²SCAN+rVV10's. The slab is periodic in its plane, so two bonded atoms may be printed a cell apart.", "the path's start": "Re49 1.38 0.79 12.63; Re50 -0.01 3.19 12.61; Re53 4.14 0.80 12.60; Re54 2.75 3.18 12.60; Re61 -1.39 0.80 12.61; F65 1.20 0.90 15.14; H66 0.40 1.36 14.92", "the saddle": "Re49 1.40 0.78 12.64; Re50 -0.03 3.20 12.62; Re53 4.14 0.79 12.60; Re54 2.76 3.19 12.60; Re61 -1.41 0.80 12.62; F65 0.96 1.04 14.80; H66 0.12 1.52 14.04", "the path's end": "Re49 1.36 0.74 12.66; Re50 -0.03 3.23 12.63; Re53 4.18 0.77 12.63; Re54 2.76 3.24 12.65; Re61 -1.41 0.77 12.61; F65 2.79 1.59 14.13; H66 -0.04 1.60 13.68"}, "run_times": ["search for the step's paths with the learned potential PET-MAD and D3(BJ) (66 atoms): 767 s on 16 vCPUs (Intel Xeon).", "starts for a second search with the learned potential PET-MAD and D3(BJ) (66 atoms): 235 s on 8 vCPUs (AMD EPYC).", "searches for saddles and their ends with a learned potential, and not DFT (66 atoms): 17 s on one shared H100.", "single points on a second search's paths with the learned potential PET-MAD and D3(BJ) (66 atoms): 65 s on 4 vCPUs (AMD EPYC).", "r²SCAN+rVV10 relaxation, with the learned potential PET-MAD choosing the steps, 6 runs (64 to 66 atoms): 109 to 396 s each on 16 vCPUs (AMD EPYC, AMD EPYC 9755, Intel Xeon).", "r²SCAN+rVV10 single point, with a search for lower electronic states, 9 runs (64 to 66 atoms): 501 to 1,179 s each on 16 vCPUs (AMD EPYC, AMD EPYC 9755, Intel Xeon, Intel Xeon 6975P-C, Intel Xeon Platinum 8488C).", "r²SCAN+rVV10 relaxation of a molecule in the DFT code, with the learned potential PET-MAD choosing the steps (2 atoms): 11 s on 8 vCPUs (AMD EPYC).", "r²SCAN+rVV10 single point of a molecule in the DFT code, with a search for lower electronic states (2 atoms): 17 s on 8 vCPUs (AMD EPYC).", "r²SCAN+rVV10 search for saddles and their ends in the DFT code, with the learned potential PET-MAD choosing the steps (66 atoms): 4,444 s on 16 vCPUs (Intel Xeon).", "rev-vdW-DF2 single point, with a search for lower electronic states, 2 runs (64 to 66 atoms): 494 to 508 s each on 16 vCPUs (AMD EPYC 9755, Intel Xeon).", "RPBE single point, with a search for lower electronic states, 2 runs (64 to 66 atoms): 482 to 513 s each on 16 vCPUs (AMD EPYC 9755, Intel Xeon).", "rev-vdW-DF2 single point of a molecule in the DFT code, with a search for lower electronic states (2 atoms): 9 s on 8 vCPUs (AMD EPYC).", "RPBE single point of a molecule in the DFT code, with a search for lower electronic states (2 atoms): 6 s on 8 vCPUs (AMD EPYC).", "rev-vdW-DF2 single points on 3 structures in the DFT code, with a search for lower electronic states (66 atoms): 968 s on 16 vCPUs (AMD EPYC).", "RPBE single points on 3 structures in the DFT code, with a search for lower electronic states (66 atoms): 883 s on 16 vCPUs (AMD EPYC).", "r²SCAN+rVV10 force constants by finite differences in the DFT code, 4 runs (64 to 66 atoms): 570 to 876 s each on 16 vCPUs (AMD EPYC, Intel Xeon).", "r²SCAN+rVV10 force constants by finite differences in the DFT code (2 atoms): 25 s on 8 vCPUs (AMD EPYC)."]}